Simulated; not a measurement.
{"formula": "Ba5Cu2", "space_group": "C2/c", "property": "electric field gradients and quadrupole couplings", "method": {"name": "r²SCAN", "program": "dft", "known_error": "These runs use the DFT code's usual PAW data, as the ground state did."}, "notes": ["The gradients are for atoms at rest. Vzz is the tensor's principal value of largest size. A coupling is the size of eQVzz/h, for the isotope's tabulated quadrupole moment Q (Stone, IAEA, INDC(NDS)-0833, 2021). A site's number counts its element's sites in the structure's order.", "The gradients are those of the magnetic state, whose order, uneven filling of the orbitals or slight distortion can give a site a gradient or an asymmetry that the structure's symmetry forbids. Where it makes a site's atoms differ, the largest is given. An NQR line leaves out the hyperfine field of that order, which would split it.", "The remaining notes are on the crystal's structure and ground state.", "r²SCAN can give a metal moments that are too large, or that the real one lacks, and can choose the wrong order."], "caution": "Some of these results are doubtful; see the notes after them.", "values": {"sites": {"Ba1": {"Vzz_1e21_V_per_m2": -2.34, "asymmetry": 0.83, "isotope": "137Ba", "quadrupole_coupling_size_MHz": 13.4, "highest_NQR_line_MHz": 7.42}, "Ba2": {"Vzz_1e21_V_per_m2": -4.25, "asymmetry": 0.62, "isotope": "137Ba", "quadrupole_coupling_size_MHz": 24.3, "highest_NQR_line_MHz": 12.9}, "Ba3": {"Vzz_1e21_V_per_m2": 3.8, "asymmetry": 0.34, "isotope": "137Ba", "quadrupole_coupling_size_MHz": 21.7, "highest_NQR_line_MHz": 11.1}, "Cu": {"Vzz_1e21_V_per_m2": 3.42, "asymmetry": 0.69, "Vzz_axis": "along c", "isotope": "63Cu", "quadrupole_coupling_size_MHz": 18.2, "highest_NQR_line_MHz": 9.78}}}, "structure": {"cell": {"a": 19.85, "b": 7.685, "c": 8.34, "beta": 98.05}, "sites": [["Ba", "4e", 0, 0.0661, 0.25], ["Ba", "8f", 0.0959, 0.4062, 0.9205], ["Ba", "8f", 0.2105, 0.0594, 0.3308], ["Cu", "8f", 0.1073, 0.1969, 0.5817]], "relaxed_in": "r²SCAN", "starting_structure": "a guess, made by putting other elements into a known structure and scaling its cell"}, "ground_state": {"method": "r²SCAN", "program": "dft", "energy_above_hull_meV_per_atom": null, "magnetic_order": "ferromagnetic"}, "notes_on_the_results": {"notes": ["By Löwdin's projections in the DFT code, Cu's d orbitals hold 9.79 electrons, and dxy + dx²−y² − (dxz + dyz)/2 − dz² is +0.01, with z along the axis of Vzz. These counts move charge from anions to cations, so they compare only between sites with like neighbours, and to about 0.03 electron. A positive imbalance makes Vzz more positive, but uneven p orbitals, which aren't counted, often outweigh it.", "At Ba1, Ba2 and Ba3, a coarser mesh of k-points may change the gradient by up to a quarter, or by 0.04 × 10²¹ V/m² where it is small.", "Where the asymmetry is near 1, Vzz's sign and axis say little.", "The remaining notes are on the crystal's structure and ground state.", "We don't give the energy above the hull, which is in doubt."]}, "run_times": {"this_property": ["r²SCAN single point with electric field gradients (14 atoms, 360 k-points, spin-polarised): 9.2 min on 16 vCPUs (Intel Xeon).", "r²SCAN single point with electric field gradients on a coarser k-mesh as a check (14 atoms, 162 k-points, spin-polarised): 2.9 min on 16 vCPUs (Intel Xeon).", "r²SCAN single point (14 atoms, 162 k-points, spin-polarised): 12 min on 16 vCPUs (Intel Xeon).", "Together these used 6.4 vCPU-hours."]}}